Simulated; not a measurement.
{"formula": "Sc2AgAl2", "space_group": "C2/m", "property": "Bader charges", "method": {"name": "r²SCAN, with Bader's analysis of the density", "program": "our DFT code", "known_error": "In our tests on over 100 crystals, our DFT code's and VASP's mean charges of an element differed by 0.01 e in the median, and by about 0.3 e at most, in perchlorates, where our DFT code's match a calculation with all the electrons."}, "notes": ["Sites are numbered by element in the order of the structure's list, and are given only where an element's atoms differ by 0.05 e or more.", "A Bader charge is not an oxidation state: in a salt it's usually smaller, and in an alloy it also counts how the atoms share the space.", "Our own script averages the atoms' charges, and gives any maximum of the density on a bond between two like atoms of a non-metal or metalloid to those atoms.", "Electrons between the atoms, as in an electride, count as an atom's unless the density has a maximum there."], "structure": {"cell": {"a": 10.204, "b": 4.467, "c": 9.358, "beta": 112.48}, "sites": [["Sc", "4i", 0.0272, 0, 0.3413], ["Sc", "4i", 0.1658, 0, 0.0838], ["Ag", "4i", 0.2704, 0, 0.6589], ["Al", "4i", 0.3665, 0, 0.4096], ["Al", "4i", 0.4716, 0, 0.1301]], "relaxed_in": "r²SCAN", "starting_structure": "a calculated one from the Alexandria database"}, "values": {"mean_charges_e": {"Sc": 1.43, "Ag": -1.85, "Al": -0.5}, "charges_of_unlike_sites_e": {"Sc1": 1.46, "Sc2": 1.4, "Al1": 0.12, "Al2": -1.12}, "mean_basin_volumes_Å3": {"Sc": 13.0, "Ag": 28.1, "Al": 22.2}}, "ground_state": {"method": "r²SCAN", "program": "our DFT code", "energy_above_hull_meV_per_atom": 60, "magnetic_order": "none"}, "run_times": {"this_property": ["Our DFT code, r²SCAN single point with Bader charges (10 atoms, 480 k-points): 12 s on 16 vCPUs (AMD EPYC)."]}}